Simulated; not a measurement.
{"material": "R-3c Ga₂O₃(0001) on Fm-3m Pt(111)", "what": "A dielectric film's permittivity, and the inverse capacitance of its ideal interface, calculated in r²SCAN+rVV10", "check_against_measurements": "The interface capacitance from this method failed its check against measurements, so it is only an ideal, abrupt interface's and shouldn't be taken for a real device's. On six measured capacitors it did worse than guessing, being about 60 m²/F too low for two of amorphous Al₂O₃, for which sapphire stood in, and from 7 too low to 9 too high for the others. The permittivities were far better than guessing, but also missed the bars that were set beforehand: the static one through a few crystals with soft modes, and the electronic one narrowly.", "cell": {"method": "Both lattices are from r²SCAN+rVV10 in VASP, and the electrode is strained to fit the film. This is the pair's smallest fit, whose faces needn't be those that would grow. The learned potential PET-MAD, with D3's dispersion, relaxed 32 placings and chose the endings and how the two lie. r²SCAN+rVV10 in our DFT code then relaxed the stack to 0.01 eV/Å, within any symmetry that it nearly had, and with the electrode's last 3 Å held where that potential left it. The DFT runs have no spin. It wasn't searched for unstable modes, and nothing tests whether the two would react.", "film": {"bulk_lattice_lengths_A": [4.985, 4.985, 13.421], "atoms": 50, "thickness_between_outer_atoms_A": 20.7, "plane_at_the_interface_before_relaxing": "1 Ga"}, "electrode": {"bulk_lattice_lengths_A": [3.935, 3.935, 3.935], "atoms": 15, "thickness_between_outer_atoms_A": 8.7, "plane_at_the_interface_before_relaxing": "3 Pt", "strain_in_the_plane": "+3.4% and +3.4%"}, "shortest_distance_across": "2.48 Å, from the electrode's Pt to the film's O"}, "definitions": "The permittivity is along the film's normal. For a film of thickness t, 1/C per area is t/(ε ε₀) plus this one interface's inverse capacitance, and a capacitor's other interface adds its own. t counts from where the film would begin if all its atoms had the density of its middle, and each Å by which that plane is moved into the film adds 11.29/ε m²/F. A negative value only means that the film acts thinner than t. The added oxide thickness is the same quantity in Å of SiO₂. The electrode's imperfect screening is included. A small part of that, the Fermi level's rise within its bands, was worked out from its levels outside the program. Here t counts from 1.35 Å above the electrode's highest atom. Our DFT code's own output counts t from the input's dielectric_boundary, midway between the two sides, and lacks that small part, so it prints another value.", "with_relaxed_ions": {"method": "r²SCAN+rVV10, on 6×6 k-points with 0.15 eV of Gaussian smearing. A charged sheet over the film draws in 3×10¹² electrons per cm², and the values come from a straight line through the potential's change in the film. The ions relax in its field, at 0 K, with the film free along its normal and in shear but clamped in its plane. Constant forces cancel those that the first relaxation left.", "program": "Our DFT code (PAW, 500 eV)", "known_error": "The permittivity was a median of 4% from measurements at room temperature, on 39 crystals, but four of the five measured above 30 came out 18 to 110% too high. The inverse capacitance failed its check, and in trials on about 40 stacks a thicker film, a tighter relaxation or an electrode's finer k-mesh moved it by up to 0.8 m²/F, but for one that then fell into another structure.", "warnings": ["Some of these results are doubtful; see the notes after them."], "errors_from_the_lines_bend_and_any_leak_alone": {"permittivity": 0.4, "inverse_capacitance_m2_per_F": 0.2}, "static_permittivity": 17.8, "inverse_interface_capacitance_m2_per_F": -1.8, "added_oxide_thickness_A": -0.6, "notes_on_the_results": {"warnings": ["The gate stack's results may be inaccurate because the permittivity varies by 2.3% near the middle of the film. Use a thicker film of one material."]}}, "with_frozen_ions": {"method": "r²SCAN+rVV10, on 6×6 k-points with 0.15 eV of Gaussian smearing. A charged sheet over the film draws in 3×10¹² electrons per cm², and the values come from a straight line through the potential's change in the film. The ions are frozen.", "program": "Our DFT code (PAW, 500 eV)", "known_error": "The permittivity was 5% too high on average, against 36 measured crystals. This inverse capacitance wasn't compared with measurements. A k-mesh twice as fine moved it by up to 0.3 m²/F on ten electrodes. VASP repeated it within 0.5 on five of the six stacks that had a value in both codes.", "errors_from_the_lines_bend_and_any_leak_alone": {"permittivity": 0.01, "inverse_capacitance_m2_per_F": 0.1}, "electronic_permittivity": 3.94, "inverse_interface_capacitance_m2_per_F": -2.1, "added_oxide_thickness_A": -0.7}, "bulk_crystal": {"method": "The dielectric response of the film's bulk crystal in r²SCAN+rVV10, along the film's normal, at 0 K and in a fixed cell", "program": "our DFT code", "known_error": "Against measurements, the electronic value was 5% too high on average (41 crystals). The static one was a median of 5% off (43), but up to 60% too high where a mode is soft, and over three times too high in rutile.", "pressure_at_this_lattice_GPa": -1.2, "static_permittivity": 17.9, "electronic_permittivity": 3.95}, "structure": {"about": "As relaxed above. The first 50 atoms are the film's.", "cell_in_the_plane_A": [[4.985, 0.0], [-2.493, 4.318]], "symbols": "Ga O O O Ga Ga O O O Ga Ga O O O Ga Ga O O O Ga Ga O O O Ga Ga O O O Ga Ga O O O Ga Ga O O O Ga Ga O O O Ga Ga O O O Ga Pt Pt Pt Pt Pt Pt Pt Pt Pt Pt Pt Pt Pt Pt Pt", "positions_A": "2.49 4.32 37.32; 1.77 0.06 37.23; 4.05 1.50 37.23; 1.66 2.76 37.23; 0.00 2.88 36.35; 2.49 1.44 36.00; 0.77 4.22 35.00; -1.55 2.88 35.00; 0.77 1.54 35.00; 4.98 0.00 34.13; 0.00 2.88 33.59; 1.73 3.01 32.75; -0.98 4.31 32.75; 4.23 1.32 32.75; 2.49 1.44 31.95; 2.49 4.32 31.32; 3.25 2.75 30.52; 0.98 1.44 30.52; 3.25 0.13 30.52; 0.00 2.88 29.70; 2.49 1.44 29.11; -0.76 1.57 28.29; 1.51 2.88 28.29; -0.76 4.19 28.29; 2.49 4.32 27.47; 0.00 2.88 26.88; 0.76 1.31 26.06; 0.98 4.32 26.06; 3.25 3.01 26.06; 2.49 1.44 25.24; 2.49 4.32 24.64; 1.73 0.13 23.83; 4.00 1.44 23.83; 1.74 2.75 23.83; 0.00 2.88 23.02; 2.49 1.44 22.40; 0.76 4.19 21.60; -1.51 2.88 21.60; 0.75 1.57 21.60; 0.00 0.00 20.80; 0.00 2.88 20.18; 1.74 2.98 19.36; 1.54 0.02 19.36; 4.20 1.32 19.36; 2.49 1.44 18.39; 0.00 0.00 18.05; 3.23 2.82 17.15; 0.92 1.39 17.15; 3.32 0.11 17.15; 0.00 2.88 16.60; 2.49 1.44 6.00; 0.83 4.32 8.19; 1.65 2.88 10.33; 2.49 1.44 12.42; 3.24 2.88 14.67; 0.00 2.88 6.00; 0.83 1.44 8.19; -0.83 4.30 10.33; 0.00 2.88 12.50; 3.36 0.07 14.67; 0.00 0.00 6.00; -1.66 2.88 8.19; -0.82 1.45 10.33; 2.49 4.32 12.43; 0.87 1.37 14.67"}, "run_times": ["structure search with the learned potential PET-MAD and D3 (65 atoms): 254 s on 16 vCPUs (AMD EPYC).", "r²SCAN+rVV10 relaxation of the stack in our DFT code (65 atoms): 97 s on 16 vCPUs (AMD EPYC).", "r²SCAN+rVV10 gating of the stack with frozen ions in our DFT code (65 atoms): 189 s on 16 vCPUs (AMD EPYC).", "r²SCAN+rVV10 gating of the stack with relaxed ions in our DFT code (65 atoms): 549 s on 16 vCPUs (AMD EPYC).", "r²SCAN+rVV10 dielectric response of the bulk crystal in our DFT code (10 atoms): 63 s on 16 vCPUs (AMD EPYC)."]}